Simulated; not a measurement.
{"formula": "KNpPuCl6", "space_group": "P-31c", "property": "effective masses", "method": {"name": "r²SCAN+rVV10 without spin–orbit coupling or phonons, as the bare bands' conductivity masses, averaged over each edge's carriers at 300 K", "program": "The DFT code and BoltzTraP2 26.3.1"}, "notes": ["A carrier's mass is the harmonic mean over directions.", "The distance to the next band is the least at one k-point, among the states within 0.1 eV of the edge.", "The masses are averaged over magnetic domains.", "A density-of-states mass is that of one band with both spins which would hold as many carriers.", "The moments are held in their order, which a real crystal may have lost at 300 K. Another order, even of nearly the same energy, can halve or double a heavy mass.", "Values are capped at 50 mₑ. A heavier mass is only rough, and the interpolation's noise can make it far too light.", "In reality an actinide's 5f bands are much changed by spin–orbit coupling and by correlation, which are left out, so the figures for any edge that is made of them are only a rough guide.", "The remaining notes are on the crystal's structure and ground state.", "A partly filled 5f shell has several states in r²SCAN, and a calculation can end in one that is up to 0.1 eV per atom above the lowest, with another gap and another ranking of the magnetic orders.", "The ground state's moments on neptunium and plutonium are the spins alone, without the orbital moments that spin–orbit coupling brings. The real moments on neptunium and plutonium, and their order, may be quite different, or they may vanish.", "r²SCAN puts the filled 5f levels of neptunium and plutonium too high and the empty ones too low, so the real gap may be much wider than r²SCAN's, as it was by 1.5 to 2 eV in our tests of three dioxides.", "r²SCAN+rVV10 can choose the wrong magnetic order, or give one to a crystal that really has none."], "caution": "Some of these results are doubtful; see the notes after them.", "values": {"electron_mass_mₑ": 21, "electron_masses_by_direction_mₑ": {"in the ab plane": 14, "along c": "over 50"}, "electron_density_of_states_mass_mₑ": 11, "effective_density_of_conduction_states_at_300_K_per_cm3": 9.2e+20, "conduction_bottom_at": "M", "distance_to_the_next_conduction_band_of_its_spin_eV": 0.0, "distance_to_the_conduction_bottom_of_the_other_spin_eV": 0.88, "hole_mass_mₑ": 47, "hole_masses_by_direction_mₑ": {"in the ab plane": 35, "along c": "over 50"}, "hole_density_of_states_mass_mₑ": 11, "effective_density_of_valence_states_at_300_K_per_cm3": 9.5e+20, "valence_top_at": "M", "distance_to_the_next_valence_band_of_its_spin_eV": 0.0, "distance_to_the_valence_top_of_the_other_spin_eV": "over 3"}, "structure": {"cell": {"a": 7.283, "c": 12.663}, "sites": [["K", "2b", 0, 0, 0], ["Np", "2c", "1/3", "2/3", 0.25], ["Pu", "2d", "2/3", "1/3", 0.25], ["Cl", "12i", 0.005, 0.3638, 0.1287]], "relaxed_in": "r²SCAN+rVV10", "starting_structure": "a calculated one from the Alexandria database"}, "ground_state": {"method": "r²SCAN+rVV10", "program": "dft", "energy_above_hull_meV_per_atom": 93, "magnetic_order": "ferromagnetic", "kind_of_order_is_decided_in_this_method": false}, "notes_on_the_results": {"notes": ["Electrons, whose edge lies at M: 14.4 mₑ in the ab plane and 220 along c, with a harmonic mean of 20.9. Their density-of-states mass, that of one band with both spins which would hold as many carriers as all their valleys do, is 11.1 mₑ. At the edge's own wavevector, the next band of its spin lies 0.02 eV higher. Among the states within 0.1 eV of the edge, that vertical distance falls to zero. The other spin's edge lies about 0.88 eV higher.", "Holes, whose edge lies at M: 35.0 mₑ in the ab plane and 150 along c, with a harmonic mean of 47.2. Their density-of-states mass, that of one band with both spins which would hold as many carriers as all their valleys do, is 11.3 mₑ. At the edge's own wavevector, the next band of its spin lies 0.03 eV lower. Among the states within 0.1 eV of the edge, that vertical distance falls to zero. The other spin's edge lies about 4.83 eV lower.", "The gap of these bands, 0.39 eV, is well under HSE06's, 1.41, so their edges may be other states than the real ones, or have other shapes.", "The remaining notes are on the crystal's structure and ground state.", "The magnetic order is undecided, since an order that lay near or below parallel spins in rougher runs has no final run on this structure.", "A distortion to a lower symmetry strains the crystal by up to 2.1% and shifts atoms by up to 0.07 Å, which is averaged out in the structure that is given."], "on_the_method": {"known_error": "We have no test on magnets or on bands as narrow as its electrons' and holes', whose masses depend strongly on the functional, and whose real carriers often hop as small polarons."}}, "run_times": {"this_property": ["r²SCAN+rVV10 single point with band energies, 4 runs (18 atoms, 60 k-points, spin-polarised): from 5.1 min (bands at 85 k-points) to 16 min (bands at 320 k-points) on 16 vCPUs, summing to 41 min.", "BoltzTraP2, band interpolation and Boltzmann transport (18 atoms, 16 bands, 79 irreducible k-points): 6 s on 4 vCPUs (Intel Xeon).", "Together these used 11 vCPU-hours."]}}